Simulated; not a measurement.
{"formula": "YAl3O6", "space_group": "C2/c", "property": "refractive index and optical absorption", "method": {"name": "r²SCAN by independent particles, moved to HSE06's gap, without excitons, local fields, phonons or spin–orbit coupling", "program": "dft", "known_error": "In our tests on 54 crystals with direct gaps over 1.2 eV, it missed the refractive index measured below the gap by 3% on average, while Abbe numbers were about a quarter too high, and absorption near the edge was often only half the measured."}, "notes": ["The onsets share the error of HSE06's gap. In our tests on 19 crystals other than halides to which it gave over 6 eV, HSE06 missed the measured gap, mostly an edge of absorption, by 0.65 eV on average, and was usually too narrow.", "The remaining notes are on the crystal's structure and ground state.", "The gap in r²SCAN is typically 20 to 30% too narrow, by our tests."], "caution": "The crystal's structure or ground state is in some doubt; see the notes after the results.", "values": {"refractive_index_at_long_wavelengths": 1.76, "electronic_permittivity": 3.09, "refractive_index_at_589_nm": 1.78, "refractive_index_at_589_nm_by_polarisation": {"at 16° from a": 1.76, "along b": 1.77, "at 30° from c": 1.8}, "birefringence_at_long_wavelengths": 0.041, "birefringence_at_589_nm": 0.043, "abbe_number": 62, "onset_of_direct_absorption_at_1_per_μm_eV": 6.58, "onset_above_band_gap_eV": 0.33, "onset_of_direct_absorption_at_10_per_μm_eV": 7.15, "direct_absorption_at_589_nm_per_μm": 0, "efficiency_of_an_ideal_solar_cell_0.5_μm_thick_by_direct_absorption_percent": 0.0}, "structure": {"cell": {"a": 9.83, "b": 8.524, "c": 5.253, "beta": 104.29}, "sites": [["Y", "4e", 0, 0.1819, 0.25], ["Al", "4e", 0, 0.5869, 0.25], ["Al", "8f", 0.2141, 0.1011, 0.7844], ["O", "8f", 0.1015, 0.4113, 0.1199], ["O", "8f", 0.1255, 0.2711, 0.6566], ["O", "8f", 0.1399, -0.0329, 0.5326]], "relaxed_in": "r²SCAN", "starting_structure": "a calculated one from the Alexandria database"}, "ground_state": {"method": "r²SCAN", "program": "dft", "energy_above_hull_meV_per_atom": 42, "magnetic_order": "none"}, "notes_on_the_results": {"notes": ["Every transition is moved up by 1.01 eV, which makes the least direct gap 6.54 eV, as in HSE06. The band gap in HSE06 is 6.25 eV, and without phonons nothing is absorbed between the two.", "The transition across r²SCAN's least direct gap, at Γ, is allowed: its Kane energy 2|p|²/m is 1.88 eV, as a mean over polarisations. Another strong transition lies only 0.12 eV higher, and isn't counted.", "Some polarisation reaches 1 per μm at 6.54 eV, and at 6.75 eV all of them do, a spread of 0.21 eV. The first polarisation lies at 34° from a and the last at 47° from c, 89° apart.", "Up to 14 eV, the mean ε₂, smoothed, has peaks of 1.0 at 7.6 eV and 4.7 at 10.4 eV.", "The remaining notes are on the crystal's structure and ground state.", "The crystal's relaxation moved far from the starting structure."]}, "run_times": {"this_property": ["HSE06 single point with band energies (20 atoms, 36 k-points, bands at 4 k-points): 38 s on 16 vCPUs (Intel Xeon).", "r²SCAN single point with independent-particle optics, 2 runs (20 atoms, 90 k-points): 15 s (1 k-point for the optics, 47 empty bands) and 5.7 min (64 empty bands) on 4 vCPUs.", "Together these used 34 vCPU-minutes."]}}